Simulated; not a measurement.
{"fragment": "SiF2", "formula": "SiF2", "face": "NiSi(111)", "about": "Part of a network of reactions for the thermal atomic layer deposition of NiSi on itself. The slab was cut from the crystal at rev-vdW-DF2's lattice (a = 5.156, b = 3.364, c = 5.600 Å), and is 8.2 Å thick, with its lowest 57% of atoms held and Ni and Si outermost. In rev-vdW-DF2 it had the lowest surface energy, by only 1 to 3%, of 39 endings of 9 low-index faces that aren't polar, each in its smallest cell, at chemical potentials midway between those of the film's equilibria with its two neighbouring solids. In rev-vdW-DF2's tests of this slab with Cl, CO and an adatom, a finer k-mesh than the energies' moved an energy of adsorption by up to 0.01 eV (0.8%), a wider cell (where the site was the same) by 0.009 eV (0.7%), and more held layers by 0.03 eV (2.3%), where the percentages are of those energies' mean size.", "method": "Plane-wave PAW DFT. rev-vdW-DF2 made the structures and vibrations, from starts that learned potentials proposed, and r²SCAN+rVV10, optB88-vdW and RPBE are single points on those structures. optB88-vdW is close kin to rev-vdW-DF2, so their agreement shows little, and RPBE has no dispersion, so it binds large fragments too weakly. A star marks what is adsorbed. Each fragment is alone in its cell on a clean face, where a film that grows is crowded and rough. Energies are electronic, with no zero-point energy unless they say so. The slab is Ni42Si48, with its lowest 51 atoms held, in a cell of 1.16 nm² by 25 Å, with a dipole correction. Its k-mesh is 2×2 shifted for structures and 3×3 shifted for energies, which are extrapolated from a Gaussian smearing of 0.2 eV. Each energy had a search for lower electronic states. rev-vdW-DF2's also tested for a magnet, and the other methods have spin only where it found one. Free molecules and solids were relaxed in rev-vdW-DF2 too, in cells and meshes of their own, and each method has one cutoff for them and the slab. Atoms count as bonded within 1.22 times the sum of their covalent radii plus 0.1 Å, and hollows of different stacking aren't told apart. Wavenumbers are with the slab held still, so by the reduced mass the stretch of a bond to one of its atoms is too low, by up to about half where that atom is much the lighter.", "search": "The learned potential PET-MAD relaxed 112 starts, which were made by docking it at random sites. It then tried 64 changes to the lowest. Another learned potential relaxed 144 more starts. DFT relaxed 5 of the proposed structures.", "known_errors": ["Against 9 binding energies of H, O and small molecules on Ru, Rh and Ir, derived from measurements, the mean absolute error was 0.33 eV (29% of the mean size) in rev-vdW-DF2, 0.49 (43%) in r²SCAN+rVV10, 0.33 (29%) in optB88-vdW and 0.29 (25%) in RPBE. In rev-vdW-DF2, all of them were too strong. RPBE's error is mostly that of NH₃ and two alkanes, which it binds too weakly or not at all. In rev-vdW-DF2, 7 differences between them of over 0.2 eV (0.61 on average) were 25% off, and 100% had the right sign. So rev-vdW-DF2 missed our pass mark (0.2 eV and 25%, with differences under 50% off and 85% right in sign). Trends between faces are barely tested. No measured case had a halogen, a precursor or a large ligand, or was on Mo or a compound.", "A random 75 early fragments were searched again, about three times as hard and from another seed. In rev-vdW-DF2 that found a state over 0.1 eV lower (3% of a mean formation energy) in 6 of them, by at most 0.8 eV. The larger ones among them had had about 50 to 65 starts on PET-MAD, where later ones have 112."], "first_starts_that_became_something_else_on_PET-MAD": {"SiF* + F*": 9, "2 F* + Si*": 2}, "adsorption_energy_eV": {"reaction": "SiF2(g) → SiF2*", "rev-vdW-DF2": -2.09, "r²SCAN+rVV10": -2.56, "optB88-vdW": -2.08, "RPBE": -1.73, "range": "0.83 eV, 39% of their mean size (0.48 eV without RPBE)", "signs": "agree"}, "formation_energy_eV": {"reaction": "2 HF(g) + SiH4(g) → SiF2* + 3 H2(g)", "rev-vdW-DF2": -3.19, "r²SCAN+rVV10": -3.41, "optB88-vdW": -3.27, "RPBE": -2.61, "range": "0.80 eV, 26% of their mean size (0.22 eV without RPBE)", "signs": "agree"}, "desorption": {"about": "Whole, by detailed balance with an ideal gas, assuming that every collision sticks with no barrier, on 15 sites a nm². It may react sooner. The adsorbate's atoms vibrate harmonically on a rigid slab, with imaginary modes and those under 50 cm⁻¹ raised to that, which understates the entropy of what is loosely bound.", "°C": [200, 300, 400], "rev-vdW-DF2_zero_point_change_on_adsorbing_eV": 0.06, "free_energy_of_adsorption_at_10_Pa_eV": {"rev-vdW-DF2": [-0.79, -0.53, -0.28], "r²SCAN+rVV10": [-1.25, -1.0, -0.74], "optB88-vdW": [-0.78, -0.52, -0.27], "RPBE": [-0.42, -0.17, 0.09]}, "log10_rate_constant_per_s": {"rev-vdW-DF2": [-4.4, -0.7, 1.8], "r²SCAN+rVV10": [-9.3, -4.8, -1.7], "optB88-vdW": [-4.3, -0.6, 1.9], "RPBE": [-0.5, 2.5, 4.6], "range": [8.8, 7.3, 6.3], "range_without_RPBE": [5.0, 4.2, 3.6]}}, "in_rev-vdW-DF2": {"bonded": "Si to 2 Si", "bonds_to_the_slab_Å": {"Si2–Si(s)": [2.37, 2.41]}, "own_bonds_Å": {"F1–Si2": 1.61, "Si2–F3": 1.61}, "bader_charge_e": -0.11, "bader_charges_e": {"F1": -0.86, "Si2": 1.6, "F3": -0.85}, "work_function_eV": {"clean": 4.92, "with_it": 5.26}, "largest_move_of_a_slab_atom_Å": 0.17, "wavenumbers_cm-1": "46 105 112 158 172 332 350 808 853", "poses_and_their_eV_above_it_on_the_structures_mesh": [["Si to 2 Si", 0.0], ["Si to 1 Ni and 1 Si", 0.24], ["Si to 1 Ni and 2 Si", 0.26]], "structure_Å": "F1 0.00 0.00 2.39; Si2 0.34 -1.39 1.65; F3 0.47 -2.44 2.87; Si(s) -1.10 -2.12 -0.14; Si(s) 2.06 -1.28 0.02"}, "doubts": ["Some of these results are doubtful; see the notes after them."], "notes_on_the_results": {"doubts": ["In DFT 1 of its 5 starts didn't stay whole, and the lowest of those became SiF* + F*, so this minimum may be a high and short-lived one, whose energy is no guide to how strongly the face binds it."]}, "run_times": ["a search for a fragment's poses with the learned potential PET-MAD (93 atoms): 796 s on 16 vCPUs (AMD EPYC).", "relaxations with a learned potential, and not DFT (93 atoms): 23 s on one shared H100.", "rev-vdW-DF2 relaxation of a slab, 6 runs (90 to 93 atoms): 40 to 176 s each on 16 vCPUs (AMD EPYC, Intel Xeon).", "rev-vdW-DF2 single point on a slab, with a search for lower electronic states, 3 runs (90 to 93 atoms): 27 to 377 s each on 16 vCPUs (AMD EPYC).", "r²SCAN+rVV10 single point on a slab, with a search for lower electronic states, 2 runs (90 to 93 atoms): 126 to 186 s each on 16 vCPUs (AMD EPYC, Intel Xeon).", "optB88-vdW single point on a slab, with a search for lower electronic states, 2 runs (90 to 93 atoms): 44 to 71 s each on 16 vCPUs (AMD EPYC).", "RPBE single point on a slab, with a search for lower electronic states, 2 runs (90 to 93 atoms): 29 to 51 s each on 16 vCPUs (AMD EPYC).", "rev-vdW-DF2 force constants of an adsorbate by finite differences in the DFT code (93 atoms): 317 s on 16 vCPUs (AMD EPYC)."]}